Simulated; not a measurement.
{"formula": "FeTi2O2(PO4)2", "space_group": "P2_1/c", "property": "surface energy and band edges", "of": {"face": "(1 0 -1)", "termination": "O, with O at 0.46 Å, O at 0.97 Å, half a plane of P at 1.08 Å, O at 1.80 Å, O at 2.07 Å and Ti at 2.52 Å beneath it as cut"}, "method": {"name": "r²SCAN+U (U = 2.5 eV on Fe and 1.4 eV on Ti) on a slab", "program": "dft"}, "notes": ["The cut isn't flat, but goes round some atoms.", "The cut breaks 10.9 Ti–O (1.91 to 2.18 Å) and 7.3 Fe–O (2.09 to 2.10 Å) bonds per nm², for the two new faces together.", "In the slab, the orbitals that have a U started from the crystal's own filling. The free atoms were slightly shaken. The outer ions' other fillings weren't searched, and one may lie lower.", "The slab is bare and stoichiometric. A learned potential (PET-OMat) chose its cut and starting positions, from which r²SCAN+U relaxed it.", "The remaining notes are on the crystal's structure and ground state.", "In our tests on oxides, the gap in r²SCAN with a U missed measured ones by 0.5 eV on average, and was about as often too wide as too narrow.", "r²SCAN+U can choose the wrong magnetic order, or give one to a crystal that really has none."], "caution": "Some of these results are doubtful; see the notes after them.", "values": {"surface_energy_J_per_m2": null, "ionisation_energy_eV": null, "electron_affinity_eV": null}, "structure": {"cell": {"a": 7.379, "b": 7.393, "c": 7.354, "beta": 119.22}, "sites": [["Fe", "2a", 0, 0, 0], ["Ti", "4e", 0.2668, 0.2239, 0.7911], ["P", "4e", 0.2475, 0.623, 0.9981], ["O", "4e", 0.0583, 0.7495, 0.9068], ["O", "4e", 0.2277, 0.0036, 0.3226], ["O", "4e", 0.2348, 0.1629, 1.0031], ["O", "4e", 0.2562, 0.5106, 0.1769], ["O", "4e", 0.441, 0.7409, 0.0778]], "relaxed_in": "r²SCAN+U (U = 2.5 eV on Fe and 1.4 eV on Ti)", "starting_structure": "a calculated one from the Materials Project", "slab": {"atoms": 60, "thickness_A": 12.7, "surface_cell": {"a": 7.45, "b": 7.39, "gamma": 90.0}}}, "ground_state": {"method": "r²SCAN+U", "program": "dft", "energy_above_hull_meV_per_atom": 0, "magnetic_order": "ferromagnetic", "kind_of_order_is_decided_in_this_method": false}, "notes_on_the_results": {"notes": ["The slab, or the cell that it's set against, may not have kept the crystal's state of spins and orbitals. So its figures are unreliable, and none is given as a value.", "The remaining notes are on the crystal's structure and ground state.", "The magnetic order is undecided, since the lowest states are too close to rank with confidence."], "on_the_method": {"known_error": "None applies, since it gives no value."}}, "run_times": {"this_property": ["The learned potential PET-OMat, first guess at the structure, which DFT may not use (30 atoms): 12 s on 4 vCPUs (AMD EPYC).", "The learned potential PET-OMat, screening and relaxations of candidate slabs, 4 runs: from 2.8 min (at most 96 atoms, 1 face) to 10 min (at most 96 atoms, 10 faces) on 16 vCPUs, summing to 22 min.", "r²SCAN+U relaxation in a fixed cell, 7 runs (spin-polarised): from 66 s (30 atoms, 36 k-points, 6 steps) to 6.2 min (60 atoms, 9 k-points, cell with vacuum, 9 steps) on 16 vCPUs (AMD EPYC), summing to 21 min.", "r²SCAN+U single point, 8 runs (spin-polarised): from 13 s (30 atoms, 36 k-points) to 1.7 min (90 atoms, 9 k-points, cell with vacuum) on 16 vCPUs (AMD EPYC), summing to 5.7 min.", "r²SCAN+U single point with band energies, 2 runs (spin-polarised): 11 s (30 atoms, 3×3×3 k-mesh, bands at 1 k-point) and 3.5 min (90 atoms, 9 k-points, bands at 20 k-points, cell with vacuum) on 16 vCPUs (AMD EPYC).", "HSE06 single point with band energies (30 atoms, 3×3×3 k-mesh, bands at 2 k-points, spin-polarised): 1.7 min on 16 vCPUs (AMD EPYC).", "HSE06 single point (60 atoms, 4 k-points, spin-polarised, cell with vacuum): 75 min on 16 vCPUs (AMD EPYC).", "Together these used 34 vCPU-hours.", "These runs were for 3 cuts of its faces together."]}}